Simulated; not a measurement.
{"formula": "AgCuS", "space_group": "Pnma", "property": "orbital make-up of the electronic states", "method": {"name": "r²SCAN, with Löwdin's projections of the states", "program": "our DFT code", "known_error": "In our tests on 61 crystals, our DFT code and VASP agreed within 0.05 eV on a centre and 1 point on a share nine times in ten, but another choice of orbitals often changes a share by 10 to 60% of itself, and typically moves a centre by 0.1 eV, or by 0.3 for an early metal's d and 0.7 for a metal's p."}, "notes": ["Our DFT code projects the states on free atoms' orbitals, made orthogonal by Löwdin's method, and our own script averages over energy, so counts and shares are approximate.", "A shell's centre is the mean energy of the middle 80% of its filled states, over all its element's atoms, and its marks are the means around their 10% and 90% points. Its count includes its share of the bonds, so a formally empty shell has one too.", "Energies are from the valence-band top, and states are counted down to −12 eV, or −17 for S 3p. A shell may have gaps between its marks, so its centre is a mean and needn't be a level. Weight in a distant band can pull a mark far out, and the centre too.", "The shares of the highest filled and the lowest empty state are means over any states that are degenerate with them. Those within 0.3 eV can differ, since a flatter band nearby can outweigh that state.", "The remaining notes are on the crystal's structure and ground state.", "A measured crystal that otherwise matches it is reported with a distortion to a lower symmetry, which the calculated one lacks.", "r²SCAN puts Cu's and Ag's filled d levels too high, so such a compound's gap is typically 0.6 to 1.1 eV too narrow, and can close."], "caution": "Some of these results are doubtful; see the notes after them.", "structure": {"cell": {"a": 8.156, "b": 3.98, "c": 6.577}, "sites": [["Ag", "4c", 0.0127, 0.25, 0.1787], ["Cu", "4c", 0.24, 0.25, 0.8015], ["S", "4c", 0.2268, 0.25, 0.4519]], "relaxed_in": "r²SCAN", "starting_structure": "a measured one from the Crystallography Open Database"}, "values": {"filled_shells": {"Ag 4d": {"electrons_per_atom": 9.8, "centre_eV": -4.7, "lower_mark_eV": -6.1, "upper_mark_eV": -3.3}, "Cu 3d": {"electrons_per_atom": 9.7, "centre_eV": -2.64, "lower_mark_eV": -4.5, "upper_mark_eV": -1.4}, "S 3p": {"electrons_per_atom": 4.9, "centre_eV": -4.58, "lower_mark_eV": -6.8, "upper_mark_eV": -1.2}}, "shares_within_0.3_eV_of_the_valence_band_top_percent": {"Cu 3d": 46, "S 3p": 44, "Ag 4d": 3, "the rest": 7}, "shares_within_0.3_eV_of_the_conduction_band_bottom_percent": {"S 3p": 19, "Cu 3d": 10, "Ag 4d": 4, "the rest": 67}, "shares_of_the_highest_filled_state_percent": {"S 3p": 48, "Cu 3d": 46, "Ag 4d": 4, "the rest": 2}, "shares_of_the_lowest_empty_state_percent": {"S 3p": 39, "Cu 3d": 26, "Ag 4d": 8, "the rest": 27}}, "ground_state": {"method": "r²SCAN", "program": "our DFT code", "energy_above_hull_meV_per_atom": 17, "magnetic_order": "none"}, "notes_on_the_results": {"notes": ["The rest of the states lies in shells that aren't named, such as most elements' outer s, or in no orbital, as between the atoms. At the conduction-band bottom it is so large that the named shells are a poor description. Most metals' empty p shells aren't projected on, so their neighbours' counts and shares take in part of that weight.", "The remaining notes are on the crystal's structure and ground state.", "The crystal's relaxation began in space group Pmc2_1 with 12 atoms in the primitive cell, and ended within 0.03 Å of the higher symmetry of space group Pnma."]}, "run_times": {"this_property": ["Our DFT code, r²SCAN single point with density of states (12 atoms, 160 k-points, 882-point k-mesh for the density of states): 49 s on 16 vCPUs (AMD EPYC)."]}}